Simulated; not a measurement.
{"formula": "CdPtPuO6", "space_group": "P-31c", "property": "Bader charges", "method": {"name": "r²SCAN, with Bader's analysis of the density", "program": "our DFT code", "known_error": "In our tests on over 100 crystals, our DFT code's and VASP's mean charges of an element differed by 0.01 e in the median, and by about 0.3 e at most, in perchlorates, where our DFT code's match a calculation with all the electrons."}, "notes": ["A Bader charge is not an oxidation state: in a salt it's usually smaller, and in an alloy it also counts how the atoms share the space.", "Our own script averages the atoms' charges, and gives any maximum of the density on a bond between two like atoms of a non-metal or metalloid to those atoms.", "The values leave out spin–orbit coupling.", "The remaining notes are on the crystal's structure and ground state.", "A partly filled 5f shell has several states in r²SCAN, and a calculation can end in one that is up to 0.1 eV per atom above the lowest, with another gap and another ranking of the magnetic orders.", "r²SCAN puts the filled 5f levels of plutonium too high and the empty ones too low, so the real gap may be much wider than r²SCAN's, as it was by 1.5 to 2 eV in our tests of three dioxides.", "The ground state's two gaps alone don't show whether spin–orbit coupling has inverted the bands.", "With spin–orbit coupling a gap in r²SCAN is usually too narrow, unless the bands are inverted, so it needn't be nearer the real one than the gap without.", "r²SCAN can choose the wrong magnetic order, or give one to a crystal that really has none."], "caution": "The crystal's structure or ground state is in some doubt; see the notes after the results.", "structure": {"cell": {"a": 5.288, "c": 9.832}, "sites": [["Cd", "2b", 0, 0, 0], ["Pt", "2c", "1/3", "2/3", 0.25], ["Pu", "2d", "2/3", "1/3", 0.25], ["O", "12i", 0.0105, 0.3565, 0.1367]], "relaxed_in": "r²SCAN", "starting_structure": "a calculated one from the Alexandria database"}, "values": {"mean_charges_e": {"Cd": 1.44, "Pt": 1.64, "Pu": 2.62, "O": -0.95}, "mean_basin_volumes_Å3": {"Cd": 14.4, "Pt": 12.4, "Pu": 14.0, "O": 13.0}}, "ground_state": {"method": "r²SCAN", "program": "our DFT code", "energy_above_hull_meV_per_atom": 84, "magnetic_order": "antiferromagnetic"}, "notes_on_the_results": {"notes": ["The remaining notes are on the crystal's structure and ground state.", "The ground state's moments on plutonium are the spins alone, without the orbital moments that spin–orbit coupling brings. The real moments on plutonium, and their order, may be quite different, or they may vanish."]}, "run_times": {"this_property": ["Our DFT code, r²SCAN single point with Bader charges, 2 runs (18 atoms, 196 k-points, spin-polarised): 35 to 36 s each on 16 vCPUs."]}}